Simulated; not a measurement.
{"formula": "RbHoO2", "space_group": "R-3m", "property": "elastic stiffness", "method": {"name": "r²SCAN, from the stresses under strains of about 1% with the atoms relaxed, at 0 K", "program": "our DFT code", "known_error": "In our tests of r²SCAN on semiconductors and insulators without moments, the bulk modulus was typically 6% from the measured one (167 crystals), and the shear modulus 4%, mostly too high (57)."}, "notes": ["The constants are the independent ones, in Voigt's notation, with x along a and y in the plane of a and b.", "The first three moduli are a polycrystal's, as Hill's means of Reuss's and Voigt's bounds, and they give the sound speeds and the Debye temperature. The hydrostatic bulk modulus is a single crystal's, in the limit of zero pressure. The minimum conductivity is Cahill's estimate of what vibrations alone would carry in the same solid fully disordered, at high temperature, and isn't the crystal's.", "An elastically stable crystal can still have unstable vibrations.", "With 4f held in the core, any softening from those electrons' order or their response to a strain is left out. In our tests on 19 such crystals of trivalent lanthanides, eight of them elements, the bulk modulus was typically 4% from the measured one.", "The remaining notes are on the crystal's structure and ground state.", "Ho is calculated as trivalent, with its 4f electrons held in the core, so their moment and levels are left out. Its PAW file is pslibrary's, regenerated with an added f projector that was set by agreement with VASP.", "The gap in r²SCAN is usually too narrow, but the 4f levels that are left out, above all Pr's and Tb's, can really lie inside a wide gap, and make the real one narrower still."], "structure": {"cell": {"a": 3.456, "c": 19.498}, "sites": [["Rb", "3a", 0, 0, 0], ["Ho", "3b", 0, 0, 0.5], ["O", "6c", 0, 0, 0.225]], "relaxed_in": "r²SCAN", "starting_structure": "a measured one from the Crystallography Open Database"}, "values": {"bulk_modulus_GPa": 91.4, "shear_modulus_GPa": 54.3, "young_modulus_GPa": 136, "poisson_ratio": 0.25, "elastically_stable": true, "elastic_constants_GPa": {"C11": 204, "C12": 56.0, "C13": 37.1, "C33": 163, "C44": 35.2, "C14": 6.9}, "density_g_per_cm3": 6.98, "hydrostatic_bulk_modulus_GPa": 90.5, "bulk_modulus_bounds_GPa": [90.5, 92.4], "shear_modulus_bounds_GPa": [50.4, 58.3], "universal_anisotropy_index": 0.81, "bulk_over_shear_modulus": 1.68, "young_moduli_along_x_y_z_GPa": [182, 182, 152], "linear_compressibilities_along_x_y_z_per_TPa": [3.18, 3.18, 4.69], "longitudinal_sound_speed_km_per_s": 4.85, "transverse_sound_speed_km_per_s": 2.79, "mean_sound_speed_km_per_s": 3.1, "debye_temperature_K": 360, "minimum_lattice_thermal_conductivity_W_per_m_K": 0.88}, "ground_state": {"method": "r²SCAN", "program": "our DFT code", "energy_above_hull_meV_per_atom": 0, "magnetic_order_without_4f_moments": "none"}, "run_times": {"this_property": ["Our DFT code, r²SCAN relaxation in a fixed cell for the elastic constants, 5 runs (4 atoms, 338 k-points): from 9 s (2 steps) to 16 s (3 steps) on 4 vCPUs (AMD EPYC), summing to 72 s."]}}